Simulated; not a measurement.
{"formula": "Sc4Pd3Cu", "space_group": "P4/mmm", "property": "surface energy and work function", "of": {"face": "(1 1 0)", "termination": "Sc4Pd3Cu, with Sc4Pd3Cu at 2.33 Å beneath it as cut"}, "method": {"name": "r²SCAN on a slab", "program": "dft", "known_error": "In our r²SCAN tests, work functions were 0.2 eV too low on average and up to 0.7 (37 faces of 16 crystals), and five elements' mean surface energies within 21% of measurement; compounds' are untested."}, "notes": ["The surface stress is rough: in our test on one face of a metal, it went from 0.8 to 1.9 N/m with the mesh and the thickness.", "The slab is bare and stoichiometric. A learned potential (PET-OMat) chose its cut and starting positions, from which r²SCAN relaxed it. A reconstruction may have been missed, and no other thickness was tried."], "structure": {"cell": {"a": 3.291, "c": 13.032}, "sites": [["Sc", "2g", 0, 0, 0.126], ["Sc", "2g", 0, 0, 0.3782], ["Pd", "1c", 0.5, 0.5, 0], ["Pd", "2h", 0.5, 0.5, 0.2494], ["Cu", "1d", 0.5, 0.5, 0.5]], "relaxed_in": "r²SCAN", "starting_structure": "a calculated one from the Alexandria database", "slab": {"atoms": 40, "thickness_A": 11.6, "surface_cell": {"a": 4.65, "b": 13.03, "gamma": 90.0}}}, "values": {"surface_energy_J_per_m2": 1.32, "work_function_eV": 3.58, "tensile_surface_stress_averaged_over_directions_N_per_m": 1.4, "outer_atoms_move_out_from_slab_middle_A": {"Sc": 0.01, "Pd": -0.22, "Cu": -0.27}}, "ground_state": {"method": "r²SCAN", "program": "dft", "energy_above_hull_meV_per_atom": 0, "magnetic_order": "none"}, "notes_on_the_results": {"notes": ["The cut breaks 19.8 Sc–Pd (2.83 to 2.87 Å), 13.2 Sc–Sc (3.29 Å), 9.9 Pd–Pd (3.29 Å), 6.6 Sc–Cu (2.82 Å) and 3.3 Cu–Cu (3.29 Å) bonds per nm², for the two new faces together."]}, "run_times": {"this_property": ["The learned potential PET-OMat, first guess at the structure, which DFT may not use (8 atoms): 10 s on 4 vCPUs (AMD EPYC).", "The learned potential PET-OMat, screening and relaxations of candidate slabs, 4 runs (at most 112 atoms): from 35 s (1 face) to 3.5 min (15 faces) on 16 vCPUs (AMD EPYC), summing to 5.6 min.", "r²SCAN relaxation in a fixed cell (40 atoms, 24 k-points, cell with vacuum, 4 steps): 2.4 min on 4 vCPUs (Intel Xeon Platinum 8488C).", "r²SCAN single point, 2 runs: 48 s (8 atoms, 1,680 k-points) and 6.1 min (40 atoms, 60 k-points, cell with vacuum) on 4 vCPUs.", "r²SCAN relaxation in a fixed cell, 2 runs (8 atoms, 121 k-points, cell with vacuum): 33 s (4 steps) and 44 s (6 steps) on 4 vCPUs (Intel Xeon).", "r²SCAN relaxation in a fixed cell, 3 runs (32 atoms, 33 k-points, cell with vacuum, 4 steps): 44 to 68 s each on 16 vCPUs (Intel Xeon), summing to 2.6 min.", "r²SCAN single point, 4 runs (8 atoms): from 35 s (1,445 k-points) to 73 s (1,700 k-points) on 4 vCPUs (Intel Xeon), summing to 3.3 min.", "r²SCAN single point, 3 runs (32 atoms, 85 k-points, cell with vacuum): 92 s to 3.0 min each on 16 vCPUs (Intel Xeon), summing to 6.1 min.", "Together these used 4.7 vCPU-hours.", "These runs were for 6 cuts of its faces together."]}}